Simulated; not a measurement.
{"formula": "BaSrTi2O6", "space_group": "I4mm", "property": "vacancy", "of": {"defect": "Ti vacancy", "charge": 0}, "method": {"name": "r²SCAN supercell, relaxed in a fixed cell", "program": "dft", "known_error": "In 25 pure metals the vacancy's energy was 0.3 eV from the measured one on average and up to 1.1 eV off, and five vacancies other than O's in compounds with a gap were 0.2 to 1.1 eV too low; no alloy or metallic compound was checked, and of magnetic compounds only two oxides, whose O vacancies were 0.3 and 0.9 eV too high."}, "notes": ["Those differ slightly, which adds to the error of any difference between the runs, and can by itself fail a check.", "It is in a supercell of 80 atoms that repeats every 11.1 Å.", "In the compound the chemical potential of Ti is at most its element's, and wherever it is lower, the vacancy costs less by as much.", "Only the neutral defect was calculated, though in a crystal with a gap a charged one may cost less.", "The remaining notes are on the crystal's structure and ground state.", "The gap in r²SCAN is typically 20 to 30% too narrow, by our tests."], "caution": "Some of these results are doubtful; see the notes after them.", "values": {"formation_energy_with_its_atom_put_in_its_element_eV": 13.93, "the_same_with_no_atom_moved_eV": 17.4, "element_as": "ω-Ti (space group P6/mmm, lower in r²SCAN than its usual form)", "change_of_net_moment_muB": 2.0}, "structure": {"cell": {"a": 5.574, "c": 8.021}, "sites": [["Ba", "2a", 0, 0, 0], ["Sr", "2a", 0, 0, 0.4944], ["Ti", "4b", 0, 0.5, 0.2428], ["O", "4b", 0, 0.5, 0.0125], ["O", "8c", 0.2489, 0.2489, 0.2593]], "relaxed_in": "r²SCAN", "starting_structure": "an ordered model of a disordered alloy, made by putting other elements into a structure from the Materials Project or the Crystallography Open Database and relaxing it with the learned potential PET-OMat"}, "ground_state": {"method": "r²SCAN", "program": "dft", "energy_above_hull_meV_per_atom": 10, "magnetic_order": "none"}, "notes_on_the_results": {"notes": ["Relaxing moves the nearest atoms: 6 O by between 0.68 Å inwards and 0.33 Å outwards. The distances that shorten by 0.4 Å or more, to under 3.6 Å, are 1 O–O from 2.77 to 1.23 Å and 2 O–O from 3.94 to 3.34 Å.", "The crystal's gap in r²SCAN is 2.26 eV, and the vacancy leaves 2.0 empty states in it, about 0.4 eV above the valence band.", "Many real oxides, nitrides and halides trap a hole on one or two anions beside a cation's vacancy, and a functional without exact exchange tends to spread it. So such a vacancy's empty levels may lie much deeper in the gap, and nothing here shows that it is a shallow acceptor.", "One Ti lies 7.9 Å away, about as far as the supercell reaches, yet its bond to one O, which is 5.9 Å from the defect, goes from 2.16 to 1.94 Å. So the distortion may be that of the defect and its copies together, and a lone one's may differ. A learned potential (PET-OMat) gave DFT its first guess. It also pushed the atoms around this vacancy to look for other minima, and found six low ones. One of those led DFT to the form that counts. Such a search can miss a still lower one. Six further starting structures for DFT had a new bond or two between the vacancy's anions. Those gave no clearly lower form. Also relaxed: the same site from another pushed guess, 0.04 eV higher (its largest move is O's 0.84 Å and its shortest new contact is O–O at 1.23 Å); the same site from another pushed guess, 0.12 eV higher (its largest move is O's 1.22 Å and its shortest new contact is O–O at 1.24 Å); the same site from another pushed guess, 0.95 eV higher (its largest move is O's 1.22 Å and its shortest new contact is O–O at 1.48 Å); the same site from the undistorted crystal, 1.28 eV higher; the same site from a starting structure with bonded anions, 1.62 eV higher; the same site from a starting structure with bonded anions, 2.35 eV higher."]}, "run_times": {"this_property": ["The learned potential PET-OMat, relaxations of a supercell with a vacancy (79 atoms, 1 defect position): 72 s on 16 vCPUs (Intel Xeon).", "r²SCAN relaxation in a fixed cell, 24 runs (2×2×2 k-mesh): from 38 s (79 atoms, 7 steps) to 4.4 min (79 atoms, spin-polarised, 11 steps) on 16 vCPUs (AMD EPYC), summing to 41 min.", "r²SCAN single point, 37 runs: from 31 s (80 atoms, 16 k-points) to 2.3 min (79 atoms, 2×2×2 k-mesh, spin-polarised) on 16 vCPUs (AMD EPYC), summing to 39 min.", "r²SCAN single point, 2 runs (10 atoms): 6 s (4×4×4 k-mesh) and 8 s (128 k-points) on 4 vCPUs (AMD EPYC).", "r²SCAN single point, 10 runs (79 atoms, 2×2×2 k-mesh, spin-polarised): 2.0 to 5.3 min each on 16 vCPUs, summing to 31 min.", "Together these used 30 vCPU-hours.", "Its runs, timed or not, include those on the perfect crystal, but not any shared ones behind its element's energy."]}}